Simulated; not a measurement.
{"formula": "YNiC", "space_group": "P4_2/mmc", "property": "optical response and colour of a metal", "method": {"name": "r²SCAN", "program": "dft", "known_error": "In our tests on 21 metals, its reflectance near 633 nm missed the measured one by 4 percentage points in the median, but by 19 to 28 in copper, TiN and AuAl₂, and in an earlier test by 38 in VN."}, "notes": ["The spectrum is that of independent particles, without local fields or spin–orbit coupling. The free electrons' damping isn't calculated, but taken as 0.1 eV. The transitions between bands are smeared by 0.1 eV, and their lifetimes, which would smooth peaks and dips, are left out.", "A reflectance is a flat surface's at normal incidence, and the colour is that of its mirror reflection in daylight. They and ε are means over polarisations. The film is free-standing and has that mean ε, and the sunlight is AM1.5G. The sphere is far smaller than the wavelength, and a value for a range is a mean over photon energy. The dip is the lowest clear local minimum from 390 to 750 nm, and its place is only rough.", "The lowest plasmon is taken as the first energy at which ε₁ rises through zero with an ε₂ under 2, or under 5 if that zero is sharp. The strongest peak of energy loss can lie far higher. Over 8 eV ε₁ often grazes zero, so the plasmon can be many eV wide, and another zero could have counted. Its energy hasn't been tested against measurement."], "structure": {"cell": {"a": 3.612, "c": 6.947}, "sites": [["Y", "2e", 0, 0, 0.25], ["Ni", "2b", 0.5, 0.5, 0], ["C", "2c", 0, 0.5, 0]], "relaxed_in": "r²SCAN", "starting_structure": "a calculated one, made by putting other elements into a structure from the Materials Project or the Crystallography Open Database and relaxing it with the learned potential PET-OMat"}, "values": {"unscreened_plasma_energy_of_free_electrons_eV": 3.66, "least_unscreened_plasma_energy_over_polarisations_eV": 1.15, "polarisation_of_plasmon_and_onset": "across c", "lowest_plasmon_eV": 14.57, "interband_onset_eV": null, "reflectance_percent": {"450 nm": 43, "550 nm": 45, "633 nm": 43, "650 nm": 44}, "permittivity_at_633_nm": {"ε1": 3.6, "ε2": 12}, "dip_in_reflectance": {"wavelength_nm": 400, "reflectance_percent": 41}, "interband_ε2": {"0.5 eV": 9.2, "0.75 eV": 23, "1 eV": 17, "1.25 eV": 16, "1.5 eV": 17, "2 eV": 12, "3 eV": 10, "5 eV": 5.2}, "colour_CIELAB": {"L*": 72, "a*": -2, "b*": 1, "C*": 3}, "sunlight_absorbed_by_an_opaque_piece_percent": 51, "daylight_through_a_10_nm_film_percent": 34, "width_of_hyperbolic_range_eV": 0.23, "absorption_of_a_small_sphere_in_water_um2_per_um3": {"400 to 700 nm": 19, "700 to 1350 nm": 6.9}, "mean_interband_ε2_from_800_to_2500_nm": 18}, "ground_state": {"method": "r²SCAN", "program": "dft", "energy_above_hull_meV_per_atom": 0, "magnetic_order": "none"}, "notes_on_the_results": {"notes": ["The free electrons' plasma energy is 3.66 eV (4.4 across c and 1.1 along c). The plasmon is given for light polarised across c, where the crystal conducts best. That polarisation's ε₁ first rises through zero at 1.29 eV, but with an ε₂ of 18 that is too damped to count as a plasmon. The lowest zero that is sharp, or has little loss, is the plasmon at 14.57 eV.", "Up to 8 eV, the mean ε₂ of the transitions between bands has a local peak of 24 at 0.8 eV. For light polarised across c, the ε₂ of the transitions between bands is already over 1 at 0.3 eV, the lowest energy that is looked at, so no onset is given. A clear window, in which it stays under 1 just above the plasmon, is looked for only where the plasmon lies under 5 eV.", "At 633 nm, depending on the polarisation, it reflects 45% across c and 40% along c, a contrast of 5 points.", "Between 0.5 and 5 eV, a small sphere of it in water absorbs with its most prominent peak at 3.88 eV, where its cross-section for each volume is 55 μm² per μm³ and ε is −0.88 + 5.3i for the polarisation that absorbs most. The sphere's plasmon needs ε₁ near −3.5 and a small ε₂.", "From 0.3 eV, the lowest energy that is looked at, to 0.53 eV the crystal is hyperbolic: ε₁ is negative for one polarisation and positive for another, and in both larger in size than ε₂. The loss matters least at 0.34 eV, where ε is −121 + 48i across c and 12 + 3.6i along c. Its upper end is set by the negative ε₁, and just beyond it ε is −27 + 27i across c."]}, "run_times": {"this_property": ["r²SCAN single point with independent-particle optics (6 atoms, 648 k-points, 49 empty bands): 6.0 min on 4 vCPUs (AMD EPYC)."]}}